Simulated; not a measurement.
{"formula": "NiNb4C2S4", "space_group": "P2/m", "property": "Bader charges", "method": {"name": "r²SCAN, with Bader's analysis of the density", "program": "our DFT code", "known_error": "In our tests on over 100 crystals, our DFT code's and VASP's mean charges of an element differed by 0.01 e in the median, and by about 0.3 e at most, in perchlorates, where our DFT code's match a calculation with all the electrons."}, "notes": ["Sites are numbered by element in the order of the structure's list, and are given only where an element's atoms differ by 0.05 e or more.", "A Bader charge is not an oxidation state: in a salt it's usually smaller, and in an alloy it also counts how the atoms share the space.", "Our own script averages the atoms' charges, and gives any maximum of the density on a bond between two like atoms of a non-metal or metalloid to those atoms.", "Electrons between the atoms, as in an electride, count as an atom's unless the density has a maximum there.", "The remaining notes are on the crystal's structure and ground state.", "r²SCAN can give a metal moments that are too large, or that the real one lacks, and can choose the wrong order."], "structure": {"cell": {"a": 5.755, "b": 3.333, "c": 8.654, "beta": 102.84}, "sites": [["Ni", "1a", 0, 0, 0], ["Nb", "2m", 0.1121, 0, 0.3659], ["Nb", "2n", 0.3704, 0.5, 0.6352], ["C", "1f", 0, 0.5, 0.5], ["C", "1g", 0.5, 0, 0.5], ["S", "2m", 0.2791, 0, 0.832], ["S", "2n", 0.2236, 0.5, 0.1677]], "relaxed_in": "r²SCAN", "starting_structure": "a calculated one from the Materials Project"}, "values": {"mean_charges_e": {"Ni": 0.78, "Nb": 1.72, "C": -1.9, "S": -0.97}, "charges_of_unlike_sites_e": {"S1": -0.94, "S2": -0.99}, "mean_basin_volumes_Å3": {"Ni": 10.0, "Nb": 11.7, "C": 12.0, "S": 20.3}}, "ground_state": {"method": "r²SCAN", "program": "our DFT code", "energy_above_hull_meV_per_atom": 25, "magnetic_order": "antiferromagnetic"}, "run_times": {"this_property": ["Our DFT code, r²SCAN single point with Bader charges (22 atoms, 300 k-points, spin-polarised): 2.0 min on 16 vCPUs (AMD EPYC)."]}}